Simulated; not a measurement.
{"formula": "Tl2SrPu3O12", "space_group": "C2/m", "property": "band gap", "method": {"name": "HSE06, without phonons or spin–orbit coupling", "program": "dft", "known_error": "We have no test on such magnets, and in our tests on four magnetic dioxides of actinides HSE06 missed the measured gap by 0.3 eV on average."}, "notes": ["Whether the gap is direct is judged in the zone of the magnetic cell, which is twice as large as the crystal's primitive cell and folds its bands.", "Spin–orbit coupling, which is left out, may narrow this gap.", "In our tests on 202 insulators with thallium, it took 0.15 eV off the gap in the median, and up to 1.0.", "HSE06 with spin–orbit coupling isn't set up here for magnets.", "The remaining notes are on the crystal's structure and ground state.", "A partly filled 5f shell has several states in r²SCAN, and a calculation can end in one that is up to 0.1 eV per atom above the lowest, with another gap and another ranking of the magnetic orders. An order of the 5f electrons can distort a crystal far more here than it really does: in our tests it strained a cubic one by 3.5%.", "r²SCAN puts the filled 5f levels of plutonium too high and the empty ones too low, so the real gap may be much wider than r²SCAN's, as it was by 1.5 to 2 eV in our tests of three dioxides.", "The ground state's band edges weren't searched for again with spin–orbit coupling, so its gap with that may be too wide. The ground state's two gaps alone don't show whether spin–orbit coupling has inverted the bands.", "r²SCAN can choose the wrong magnetic order, or give one to a crystal that really has none."], "caution": "The crystal's structure or ground state is in some doubt; see the notes after the results.", "values": {"band_gap_eV": 2.53, "gap_type": "indirect, but nearly direct", "least_direct_gap_eV": 2.55, "band_gap_with_spin_orbit_eV": null}, "structure": {"cell": {"a": 11.679, "b": 8.038, "c": 7.22, "beta": 117.06}, "sites": [["Tl", "4i", 0.4007, 0, 0.625], ["Sr", "2a", 0, 0, 0], ["Pu", "2c", 0, 0, 0.5], ["Pu", "4e", 0.25, 0.25, 0], ["O", "4i", 0.135, 0, 0.4426], ["O", "4i", 0.2632, 0, 0.1026], ["O", "8j", 0.0792, 0.1872, 0.751], ["O", "8j", 0.1565, 0.2891, 0.1416]], "relaxed_in": "r²SCAN", "starting_structure": "a calculated one from the Alexandria database"}, "ground_state": {"method": "r²SCAN", "program": "dft", "energy_above_hull_meV_per_atom": 96, "band_gap_eV": 1.07, "band_gap_with_spin_orbit_eV": 0.75, "magnetic_order": "antiferromagnetic"}, "notes_on_the_results": {"notes": ["The remaining notes are on the crystal's structure and ground state.", "The crystal's relaxation began in space group R-3m with 18 atoms in the primitive cell, and didn't keep that symmetry.", "The ground state's moments on plutonium are the spins alone, without the orbital moments that spin–orbit coupling brings. The real moments on plutonium, and their order, may be quite different, or they may vanish.", "Against the structure on which the magnetic orders were first compared, the lowest one's relaxation strains the crystal by up to 1.4% and shifts atoms by up to 0.12 Å."]}, "run_times": {"this_property": ["HSE06 single point with band energies, 2 runs (36 atoms, 12 k-points, bands at 7 k-points, spin-polarised): 18 to 20 min each on 32 vCPUs (Intel Xeon).", "PBEsol+U single point, 2 runs (36 atoms, 4 k-points, spin-polarised): 50 s to 2.2 min each on 4 vCPUs (Intel Xeon).", "PBEsol+U search for the lowest filling of the orbitals (36 atoms, 4 k-points, spin-polarised, light settings): 6.0 min on 4 vCPUs (Intel Xeon).", "Together these used 21 vCPU-hours."]}}